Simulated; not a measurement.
{"material": "amorphous In₈₆Sn₁₄ oxide", "family": "amorphous oxide semiconductors", "design": {"base": "In", "second": "Sn", "second_percent": 14, "third": null, "third_percent": 0, "fourth": null, "fourth_percent": 0}, "nominal_atomic_percent": {"In": 33.46, "O": 61.09, "Sn": 5.45}, "method": "One cell of this glass, which learned potentials quenched from the melt and DFT then relaxed. One cell's values scatter about the glass's. Springs kept the hot anions from pairing. So fast a quench leaves more disorder than a real glass has, and the composition may really crystallise or unmix. VASP then calculated the cells in r²SCAN+rVV10 at one k-point, without spin. A cell counts as relaxed if no force is over 0.15 eV/Å. A learned potential proposes how the ions follow a strain or a field, and directions in which it slides are pinned. That can leave one cell's modulus a fifth too high. The moduli are Voigt's averages, an upper bound. Neighbours are counted within 1.32 times the cation's usual distance to its three nearest anions, and their means are over the cations. The mean bond length averages each kind of bond's median. The formation energy is from the elements' crystals and molecules, whose runs had their own cutoff and k-meshes, with no correction. The electrons' responses are plain r²SCAN's. The spectrum is of independent electrons on a finer mesh, with the empty bands raised by HSE06's shift. Tauc's line is fitted where α is 30,000 to 200,000 per cm, and no gap is given where it ends well below the cells' lowest transitions. The index is at 633 nm, from ε∞ in a finite field, with that spectrum's dispersion.", "check_against_measurements": {"summary": "Against measurements on dense films and bulk glasses of oxides and oxynitrides, this method's mean error, and its root-mean-square error in a change, were: density 1% low and 5% (45 cases); Young's modulus 18% low and 21% (29 cases); index 1% high and 3% (34 cases); dielectric constant κ 3% low and 37% (76 cases); Tauc gap 13% low and 23% (31 cases, and 1 with no value). Over amorphous materials of all sorts, they were 1% high and 2% for 50 bond lengths, and 1% high and 13% for 53 coordination numbers. No formation energy or thermal conductivity was compared.", "properties": {"density": {"bar": "met", "least_change_taken_as_resolved": "12%"}, "Young's modulus": {"bar": "missed, with an error in a change of 21% (23% among films), against a bar of 11% and 64% for predicting no change", "least_change_taken_as_resolved": "26%"}, "refractive index": {"bar": "missed, with an error in a change of 4.1% among films, against a bar of 3.5% and 19% for predicting no change", "least_change_taken_as_resolved": "7%"}, "dielectric constant κ": {"bar": "missed, with an error in a change of 37% (45% among films), against a bar of 15% and 90% for predicting no change", "least_change_taken_as_resolved": "57%"}, "mean bond length": {"bar": "missed, with an error in a change of 2.7% among films, against a bar of 2% and 22% for predicting no change", "least_change_taken_as_resolved": "4%"}, "mean coordination number": {"bar": "missed, with an error in a change of 13% (15% among films), against a bar of 10% and 69% for predicting no change", "least_change_taken_as_resolved": "17%"}}}, "atoms_in_the_cell": {"In": 34, "O": 61, "Sn": 5}, "density_g_per_cm3": 6.875, "youngs_modulus_gpa": 128.313, "mean_coordination": 5.795, "mean_bond_length_angstrom": 2.165, "formation_energy_ev_per_atom": -1.796, "bulk_modulus_gpa": 123.523, "shear_modulus_gpa": 48.352, "failures": [], "structure_from_the_learned_potential": {"cubic_cell_side_angstrom": 10.985, "positions_angstrom": {"In": [[7.73, 0.718, 10.065], [9.208, 1.536, 5.395], [2.93, 7.176, 7.744], [6.47, 2.376, 3.547], [4.72, 0.3, 0.554], [10.965, 6.861, 8.671], [5.426, 5.103, 7.756], [10.912, 3.541, 10.806], [9.233, 7.875, 3.706], [9.253, 1.228, 2.233], [5.111, 9.906, 7.019], [3.801, 0.311, 3.665], [5.907, 3.413, 10.408], [3.591, 4.165, 5.199], [0.903, 9.911, 3.252], [0.9, 6.699, 5.01], [6.846, 9.958, 4.538], [3.157, 5.133, 10.375], [10.647, 0.967, 8.565], [0.972, 9.821, 6.4], [6.075, 5.692, 2.23], [7.001, 9.181, 1.179], [2.228, 9.973, 9.46], [8.579, 6.438, 6.416], [8.806, 6.149, 10.97], [3.845, 7.465, 4.69], [8.411, 9.429, 7.465], [0.562, 4.068, 7.522], [1.622, 1.276, 0.599], [3.657, 3.492, 2.114], [1.075, 2.037, 4.56], [0.745, 6.919, 1.56], [2.986, 2.03, 8.252], [9.941, 9.357, 10.962]], "O": [[3.191, 0.913, 10.226], [2.287, 8.067, 5.952], [6.132, 10.121, 10.39], [10.749, 6.286, 3.304], [4.726, 1.673, 2.212], [8.491, 5.884, 4.46], [4.97, 9.892, 2.169], [7.468, 4.992, 7.406], [1.818, 5.619, 8.676], [9.847, 2.732, 7.245], [10.837, 5.859, 6.614], [2.33, 8.284, 2.951], [6.951, 2.309, 8.504], [7.507, 8.698, 3.045], [2.547, 5.685, 4.293], [1.139, 8.549, 8.255], [3.583, 9.162, 10.865], [2.307, 0.096, 2.131], [2.65, 6.59, 0.817], [0.526, 10.737, 10.467], [2.007, 3.042, 6.422], [4.86, 9.337, 5.049], [8.054, 5.899, 1.944], [10.068, 10.954, 6.659], [7.48, 2.69, 5.52], [1.049, 2.669, 9.147], [10.898, 2.112, 1.337], [10.771, 7.341, 10.692], [4.604, 0.846, 7.631], [4.237, 3.718, 9.142], [10.945, 8.648, 4.827], [7.866, 0.649, 3.754], [5.605, 7.557, 0.571], [4.272, 6.149, 6.372], [10.35, 5.02, 1.148], [4.881, 4.638, 0.792], [4.521, 6.476, 9.165], [2.2, 3.539, 0.58], [9.112, 10.467, 9.141], [4.91, 3.443, 6.577], [4.881, 7.117, 3.004], [8.19, 3.1, 2.479], [2.017, 0.009, 4.884], [6.36, 1.662, 0.25], [8.213, 8.121, 10.838], [3.815, 9.009, 8.345], [7.54, 4.649, 10.107], [9.138, 7.551, 8.061], [5.336, 1.065, 4.832], [10.605, 0.649, 3.809], [8.13, 8.453, 5.599], [10.359, 3.32, 4.381], [7.037, 10.897, 6.583], [2.832, 2.693, 3.824], [9.329, 2.243, 9.875], [10.561, 8.778, 2.018], [8.548, 10.785, 0.89], [5.232, 4.175, 3.522], [1.629, 0.299, 7.86], [6.42, 8.555, 8.035], [10.102, 4.858, 9.198]], "Sn": [[5.31, 8.332, 9.697], [9.396, 4.649, 3.08], [8.513, 3.652, 8.555], [6.086, 1.812, 6.652], [3.846, 8.149, 1.603]]}}, "structure_relaxed_by_dft": {"cubic_cell_side_angstrom": 10.975, "positions_angstrom": {"In": [[7.725, 0.717, 10.053], [9.188, 1.529, 5.389], [2.933, 7.17, 7.739], [6.455, 2.371, 3.538], [4.725, 0.309, 0.557], [10.954, 6.862, 8.663], [5.43, 5.1, 7.76], [10.913, 3.541, 10.8], [9.222, 7.855, 3.699], [9.237, 1.227, 2.224], [5.106, 9.904, 7.007], [3.797, 0.292, 3.666], [5.891, 3.4, 10.416], [3.599, 4.157, 5.195], [0.886, 9.902, 3.253], [0.909, 6.694, 5.005], [6.842, 9.938, 4.515], [3.15, 5.129, 10.368], [10.64, 0.967, 8.558], [0.972, 9.812, 6.394], [6.08, 5.683, 2.233], [7.002, 9.166, 1.168], [2.231, 9.971, 9.452], [8.575, 6.431, 6.407], [8.795, 6.138, 10.948], [3.848, 7.453, 4.686], [8.408, 9.425, 7.449], [0.561, 4.064, 7.514], [1.625, 1.27, 0.609], [3.642, 3.501, 2.123], [1.073, 2.026, 4.577], [0.743, 6.912, 1.56], [2.988, 2.028, 8.253], [9.937, 9.348, 10.941]], "O": [[3.194, 0.917, 10.22], [2.296, 8.063, 5.948], [6.128, 10.122, 10.365], [10.748, 6.267, 3.308], [4.701, 1.677, 2.209], [8.473, 5.866, 4.458], [4.972, 9.885, 2.172], [7.468, 4.987, 7.401], [1.815, 5.612, 8.671], [9.837, 2.733, 7.238], [10.831, 5.856, 6.61], [2.32, 8.272, 2.947], [6.947, 2.295, 8.5], [7.503, 8.678, 3.031], [2.555, 5.676, 4.281], [1.139, 8.547, 8.249], [3.581, 9.16, 10.858], [2.297, 0.081, 2.137], [2.647, 6.588, 0.812], [0.528, 10.735, 10.459], [2.012, 3.038, 6.421], [4.847, 9.343, 5.029], [8.056, 5.903, 1.938], [10.062, 10.943, 6.648], [7.47, 2.687, 5.508], [1.052, 2.674, 9.14], [10.883, 2.102, 1.333], [10.777, 7.345, 10.681], [4.606, 0.845, 7.645], [4.229, 3.712, 9.143], [10.936, 8.638, 4.824], [7.838, 0.643, 3.73], [5.606, 7.549, 0.563], [4.281, 6.147, 6.368], [10.345, 5.012, 1.149], [4.869, 4.639, 0.797], [4.516, 6.472, 9.162], [2.187, 3.537, 0.584], [9.111, 10.456, 9.129], [4.908, 3.445, 6.586], [4.885, 7.112, 3.001], [8.182, 3.103, 2.475], [2.013, 0.008, 4.886], [6.378, 1.663, 0.28], [8.208, 8.109, 10.812], [3.815, 9.006, 8.337], [7.515, 4.644, 10.096], [9.126, 7.547, 8.053], [5.304, 1.092, 4.837], [10.585, 0.647, 3.807], [8.125, 8.445, 5.581], [10.344, 3.308, 4.376], [7.037, 10.892, 6.564], [2.81, 2.703, 3.822], [9.322, 2.242, 9.874], [10.541, 8.767, 2.016], [8.543, 10.766, 0.883], [5.229, 4.174, 3.528], [1.633, 0.303, 7.852], [6.422, 8.544, 8.018], [10.083, 4.866, 9.198]], "Sn": [[5.314, 8.329, 9.68], [9.393, 4.641, 3.078], [8.503, 3.647, 8.554], [6.077, 1.813, 6.646], [3.844, 8.142, 1.6]]}}, "run_times": ["melt and quench on the learned potential PET-MAD-S 1.6 (with VASP's single points, to correct its pressure), 3 runs (100 atoms): 4,371 to 8,519 s each on 16 vCPUs (AMD EPYC, Intel Xeon).", "r²SCAN+rVV10 relaxation in VASP, 6 runs (100 to 103 atoms): 576 to 4,510 s each on 16 vCPUs (AMD EPYC, Intel Xeon).", "r²SCAN response to a field in VASP, 4 runs (100 to 103 atoms): 2,433 to 3,758 s each on 16 vCPUs (AMD EPYC).", "r²SCAN+rVV10 force constants in VASP, 4 runs (100 to 103 atoms): 875 to 1,228 s each on 16 vCPUs (AMD EPYC, Intel Xeon).", "r²SCAN+rVV10 elastic constants in VASP, 6 runs (100 to 103 atoms): 1,370 to 2,716 s each on 16 vCPUs (AMD EPYC, Intel Xeon).", "HSE06 levels in VASP, 4 runs (100 to 103 atoms): 242 to 372 s each on 16 vCPUs (AMD EPYC, Intel Xeon).", "r²SCAN optical spectrum in VASP, 4 runs (100 to 103 atoms): 1,944 to 2,217 s each on 16 vCPUs (AMD EPYC).", "melt and quench on the learned potential PET-MAD-S 1.6, 3 runs (103 atoms): 3,756 to 5,622 s each on 16 vCPUs (AMD EPYC, Intel Xeon)."]}